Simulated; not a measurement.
{"formula": "Li2Mn3GaO8", "space_group": "C2/m", "property": "orbital make-up of the electronic states", "method": {"name": "r²SCAN+U (U = 1.7 eV on Mn), with Löwdin's projections of the states", "program": "our DFT code", "known_error": "In our tests on eleven compounds of Cr to Ni, VASP's U, which acts on other orbitals than our DFT code's, gave the d states 1 to 9 points more of the valence edge, in one made the lowest empty state another band's, and moved the d states' centre up by up to 0.4 eV and the anion's p down by up to 0.6 in the five where those were compared, while another choice of orbitals often changes a share by 10 to 60% of itself."}, "notes": ["Our DFT code projects the states on free atoms' orbitals, made orthogonal by Löwdin's method, and our own script averages over energy, so counts and shares are approximate.", "A shell's centre is the mean energy of the middle 80% of its filled states, over all its element's atoms, and its marks are the means around their 10% and 90% points. Its count includes its share of the bonds, so a formally empty shell has one too.", "What a shell has below the lowest energy that is counted, as in the 2s bands of N, O and F, is left out, so its count can be short.", "Energies are from the valence-band top, and states are counted down to −12 eV, or −17 for Ga 4s. A shell may have gaps between its marks, so its centre is a mean and needn't be a level. Weight in a distant band can pull a mark far out, and the centre too.", "The U lowers the filled states of the shell that it acts on and raises the empty ones, so these figures depend on its size.", "The shares of the highest filled and the lowest empty state are means over any states that are degenerate with them. Those within 0.3 eV can differ, since a flatter band nearby can outweigh that state.", "The rest of the states lies in shells that aren't named, such as most elements' outer s, or in no orbital, as between the atoms. Most metals' empty p shells aren't projected on, so their neighbours' counts and shares take in part of that weight.", "The remaining notes are on the crystal's structure and ground state.", "In our tests on oxides, the gap in r²SCAN with a U missed measured ones by 0.5 eV on average, and was about as often too wide as too narrow.", "r²SCAN+U can choose the wrong magnetic order, or give one to a crystal that really has none."], "caution": "The crystal's structure or ground state is in some doubt; see the notes after the results.", "structure": {"cell": {"a": 10.114, "b": 5.714, "c": 5.784, "beta": 123.23}, "sites": [["Li", "4i", 0.3869, 0, 0.1331], ["Mn", "2a", 0, 0, 0], ["Mn", "4f", 0.25, 0.25, 0.5], ["Ga", "2c", 0, 0, 0.5], ["O", "4i", 0.2373, 0, 0.7109], ["O", "4i", 0.259, 0, 0.2928], ["O", "8j", 0.0238, 0.2275, 0.2681]], "relaxed_in": "r²SCAN+U (U = 1.7 eV on Mn)", "starting_structure": "a calculated one from the Materials Project"}, "values": {"filled_shells": {"Mn 3d": {"electrons_per_atom": 4.8, "centre_eV": -4.81, "lower_mark_eV": -7.0, "upper_mark_eV": -2.4}, "Ga 4s": {"electrons_per_atom": 0.5, "centre_eV": -6.93, "lower_mark_eV": -8.2, "upper_mark_eV": -3.9}, "Ga 4p": {"electrons_per_atom": 0.7, "centre_eV": -5.39, "lower_mark_eV": -6.7, "upper_mark_eV": -3.0}, "O 2p": {"electrons_per_atom": 5.0, "centre_eV": -4.03, "lower_mark_eV": -6.4, "upper_mark_eV": -2.1}}, "shares_within_0.3_eV_of_the_valence_band_top_percent": {"O 2p": 58, "Mn 3d": 39, "the rest": 3}, "shares_within_0.3_eV_of_the_conduction_band_bottom_percent": {"Mn 3d": 52, "O 2p": 39, "Ga 4p": 1, "the rest": 8}, "shares_of_the_highest_filled_state_percent": {"O 2p": 60, "Mn 3d": 37, "the rest": 3}, "shares_of_the_lowest_empty_state_percent": {"Mn 3d": 53, "O 2p": 33, "Ga 4p": 3, "the rest": 11}}, "ground_state": {"method": "r²SCAN+U", "program": "our DFT code", "energy_above_hull_meV_per_atom": 5, "magnetic_order": "antiferromagnetic"}, "notes_on_the_results": {"notes": ["The remaining notes are on the crystal's structure and ground state.", "The electrons with a U may settle in several states, and this is the lowest that a search found in this cell."]}, "run_times": {"this_property": ["Our DFT code, r²SCAN+U single point with density of states (28 atoms, 6×6×6 k-mesh, 12×12×12 k-mesh for the density of states, spin-polarised): 6.0 min on 16 vCPUs (Intel Xeon)."]}}